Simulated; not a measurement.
{"formula": "BaRu2Ge2", "space_group": "Fddd", "property": "dilute substitutional solute", "of": {"solute": "Au"}, "method": {"name": "r²SCAN supercell, relaxed in a fixed cell and corrected for its strain", "program": "dft", "known_error": "In pure non-magnetic metals, plain r²SCAN missed 22 measured heats of solution by 0.13 eV on average and up to 0.5, 32 changes of volume by 0.6 Å³ and up to 3.8, with transition metals' the worst, and 18 bindings with a vacancy by 0.07 eV and up to 0.2, and all three heats at saturation were 0.3 to 0.7 eV too high; no compound was checked."}, "notes": ["One atom of Au took the place of one of Ru or Ge or Ba in a supercell of 60 atoms that repeats every 10.6 Å, and the atoms were relaxed in the fixed cell. Each of three unlike sites was calculated."], "caution": "Some of these results are doubtful; see the notes after them.", "structure": {"origin_choice": 2, "cell": {"a": 6.479, "b": 10.573, "c": 12.61}, "sites": [["Ba", "8a", 0.125, 0.125, 0.125], ["Ru", "16g", 0.125, 0.125, 0.5012], ["Ge", "16f", 0.125, 0.4487, 0.125]], "relaxed_in": "r²SCAN", "starting_structure": "a calculated one from the Materials Project"}, "values": {"replaces": "Ru", "heat_of_solution_from_its_element_eV": 0.0, "chemical_potential_of_the_replaced_atom_for_that_heat_from_its_element_eV": -0.4, "heat_of_solution_at_saturation_eV": 0.62, "change_of_volume_Å3_per_solute_atom": 5.2}, "ground_state": {"method": "r²SCAN", "program": "dft", "energy_above_hull_meV_per_atom": 0, "magnetic_order": "none"}, "notes_on_the_results": {"notes": ["Its heat of solution on Ru is 0.00 eV, counted from fcc Au (space group Fm-3m). That is for the growth of the host that favours the solute most, with a chemical potential, counted from the element at 0 K, of −0.40 eV for Ru, in equilibrium with solid BaGe₂ from the Materials Project. The heat would be 1.80 eV on Ge and 2.16 eV on Ba, in the growth that favours each. So those differences needn't be site preferences. The Au prefers the site of Ru to that of Ba by 2.43 eV where the host is grown poorest in Ru, the site of Ru to that of Ge by 1.41 eV where it is poorest in Ge, and the site of Ru to that of Ba by 1.77 eV where it is poorest in Ba. At saturation the heat on Ru is 0.62 eV, with chemical potentials, counted from the elements at 0 K, of −0.52 eV for Au and −0.29 eV for Ru, in equilibrium with solid Ru₂Ge₃ from the Materials Project, solid BaAu₂ from the Materials Project and solid Ba₂AuGe₃ from OQMD. That heat depends on how stable solid Ba₂AuGe₃ really is, for which only a predicted structure was used. The higher the heat at saturation, the less dissolves.", "With the Au on Ru, relaxing moves the nearest atoms: 4 Ge by 0.14 Å outwards on average. The Au ends 0.05 Å off the site, and as nearest neighbours has 4 Ge at 2.55 to 2.57 Å and 1 Ru at 3.05 Å. By the cell's stress and the host's bulk modulus, each atom of Au would swell the crystal by 5.2 Å³, or 24% of a mean atom's volume. This state has no moments, and no run started with one on the solute.", "On Ge the Au would change the volume by +7.0 Å³, and has 4 Ru at 2.57 to 2.67 Å. On Ba it would change the volume by −8.0 Å³, ends 1.15 Å off the site, and has 3 Ge at 2.72 to 3.23 Å and 3 Ru at 2.84 to 3.07 Å.", "No site between the atoms was calculated. Each cell was relaxed again after the Au had been pushed 0.3 Å off its place, so that no symmetry could hold it. That lowered the cell's energy by 0.45 eV for the lone Au on Ba, and the results above are for that form. A lower form may still have been missed. Zero-point motion and the entropy of vibrations are left out."]}, "run_times": {"this_property": ["Choice of a supercell: 2 s on 16 vCPUs (AMD EPYC).", "r²SCAN single point, 11 runs: from 46 s (10 atoms, 720 k-points) to 6.3 min (60 atoms, 120 k-points) on 16 vCPUs (AMD EPYC), summing to 27 min.", "r²SCAN relaxation in a fixed cell, 10 runs (60 atoms, 16 k-points): from 45 s (4 steps) to 2.5 min (10 steps) on 16 vCPUs (AMD EPYC), summing to 13 min.", "Together these used 11 vCPU-hours.", "Its runs, timed or not, include those on the perfect crystal, but not any shared ones behind its elements' energies and its competing phases."]}}